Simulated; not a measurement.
{"material": "amorphous Al₄₂Zr₂₆Si₂₅Ti₇ oxide", "family": "optical oxide films and glasses", "design": {"base": "Al", "second": "Si", "second_percent": 25, "third": "Ti", "third_percent": 7, "fourth": "Zr", "fourth_percent": 26}, "nominal_atomic_percent": {"Al": 15.05, "O": 64.16, "Si": 8.96, "Ti": 2.51, "Zr": 9.32}, "method": "One cell of this glass, which learned potentials quenched from the melt and DFT then relaxed. One cell's values scatter about the glass's. Springs kept the hot anions from pairing. So fast a quench leaves more disorder than a real glass has, and the composition may really crystallise or unmix. VASP then calculated the cells in r²SCAN+rVV10 at one k-point, without spin. A cell counts as relaxed if no force is over 0.15 eV/Å. A learned potential proposes how the ions follow a strain or a field, and directions in which it slides are pinned. That can leave one cell's modulus a fifth too high. The moduli are Voigt's averages, an upper bound. Neighbours are counted within 1.32 times the cation's usual distance to its three nearest anions, and their means are over the cations. The mean bond length averages each kind of bond's median. The formation energy is from the elements' crystals and molecules, whose runs had their own cutoff and k-meshes, with no correction. The electrons' responses are plain r²SCAN's. The spectrum is of independent electrons on a finer mesh, with the empty bands raised by HSE06's shift. Tauc's line is fitted where α is 30,000 to 200,000 per cm, and no gap is given where it ends well below the cells' lowest transitions. The index is at 633 nm, from ε∞ in a finite field, with that spectrum's dispersion.", "check_against_measurements": {"summary": "Against measurements on dense films and bulk glasses of oxides and oxynitrides, this method's mean error, and its root-mean-square error in a change, were: density 1% low and 5% (45 cases); Young's modulus 18% low and 21% (29 cases); index 1% high and 3% (34 cases); dielectric constant κ 3% low and 37% (76 cases); Tauc gap 13% low and 23% (31 cases, and 1 with no value). Over amorphous materials of all sorts, they were 1% high and 2% for 50 bond lengths, and 1% high and 13% for 53 coordination numbers. No formation energy or thermal conductivity was compared.", "properties": {"density": {"bar": "met", "least_change_taken_as_resolved": "12%"}, "Young's modulus": {"bar": "missed, with an error in a change of 21% (23% among films), against a bar of 11% and 64% for predicting no change", "least_change_taken_as_resolved": "26%"}, "refractive index": {"bar": "missed, with an error in a change of 4.1% among films, against a bar of 3.5% and 19% for predicting no change", "least_change_taken_as_resolved": "7%"}, "dielectric constant κ": {"bar": "missed, with an error in a change of 37% (45% among films), against a bar of 15% and 90% for predicting no change", "least_change_taken_as_resolved": "57%"}, "Tauc gap": {"bar": "missed, with an error in a change of 23%, against a bar of 9% and 39% for predicting no change", "least_change_taken_as_resolved": "26%"}, "mean bond length": {"bar": "missed, with an error in a change of 2.7% among films, against a bar of 2% and 22% for predicting no change", "least_change_taken_as_resolved": "4%"}, "mean coordination number": {"bar": "missed, with an error in a change of 13% (15% among films), against a bar of 10% and 69% for predicting no change", "least_change_taken_as_resolved": "17%"}}}, "atoms_in_the_cell": {"Al": 16, "O": 64, "Si": 9, "Ti": 2, "Zr": 9}, "density_g_per_cm3": 3.5, "youngs_modulus_gpa": 113.62, "mean_coordination": 4.833, "mean_bond_length_angstrom": 1.882, "formation_energy_ev_per_atom": -3.236, "static_dielectric_constant": 9.625, "refractive_index": 1.78, "tauc_gap_ev": 5.127, "bulk_modulus_gpa": 81.854, "shear_modulus_gpa": 44.78, "electronic_dielectric_constant": 3.097, "hse06_gap_between_levels_at_gamma_ev": 4.969, "failures": [], "structure_from_the_learned_potential": {"cubic_cell_side_angstrom": 10.781, "positions_angstrom": {"Al": [[10.324, 8.787, 0.562], [10.716, 7.018, 6.839], [1.249, 7.96, 9.437], [10.403, 0.891, 10.155], [9.83, 3.962, 3.098], [7.722, 7.069, 7.223], [2.771, 6.388, 5.653], [4.111, 6.508, 2.664], [10.126, 5.388, 0.48], [3.763, 0.891, 2.673], [2.636, 5.188, 10.711], [0.7, 4.352, 5.93], [4.845, 4.119, 0.172], [3.54, 8.687, 3.959], [2.709, 8.34, 0.853], [0.089, 4.961, 8.922]], "O": [[9.46, 0.012, 8.33], [8.886, 1.968, 6.729], [3.631, 4.964, 1.604], [9.26, 4.956, 9.694], [4.564, 8.519, 7.928], [10.377, 7.019, 0.943], [2.282, 3.791, 5.459], [4.037, 9.249, 0.232], [1.019, 6.123, 5.779], [9.722, 5.752, 3.235], [9.739, 9.032, 2.33], [2.451, 1.362, 1.582], [1.237, 1.096, 9.523], [3.204, 5.802, 4.061], [6.91, 0.637, 8.188], [7.221, 3.901, 5.421], [2.027, 8.814, 8.119], [6.468, 4.999, 0.387], [5.085, 3.758, 3.883], [5.839, 2.85, 10.208], [2.402, 6.96, 10.516], [7.979, 8.528, 8.131], [6.917, 5.608, 7.89], [3.722, 5.912, 6.981], [7.203, 10.711, 2.597], [9.148, 6.175, 6.698], [0.645, 6.535, 8.412], [0.897, 4.765, 10.493], [6.407, 7.352, 6.135], [3.175, 3.308, 10.652], [7.759, 1.831, 1.082], [10.667, 1.694, 1.002], [2.952, 8.237, 5.639], [3.291, 2.396, 8.109], [6.484, 1.513, 4.519], [10.697, 4.047, 7.478], [6.594, 10.484, 0.144], [7.699, 7.648, 3.835], [3.288, 1.89, 4.081], [8.761, 0.035, 4.51], [1.265, 9.097, 0.249], [10.25, 8.677, 6.847], [9.164, 2.019, 9.538], [3.435, 10.621, 6.633], [4.226, 5.279, 9.714], [6.371, 9.66, 4.925], [4.987, 7.629, 3.983], [9.581, 10.414, 0.306], [1.005, 3.36, 2.766], [3.872, 10.211, 3.45], [9.194, 2.29, 3.279], [0.41, 0.745, 3.265], [4.399, 0.614, 9.418], [7.446, 3.07, 8.33], [9.246, 4.134, 1.33], [5.083, 2.603, 6.341], [6.079, 7.459, 9.921], [2.863, 7.829, 2.529], [7.88, 7.059, 1.128], [5.27, 6.998, 1.522], [0.97, 1.453, 6.015], [10.113, 3.756, 5.003], [5.145, 1.428, 1.761], [10.256, 8.549, 9.468]], "Si": [[3.224, 9.098, 7.117], [6.527, 0.786, 1.312], [6.448, 6.666, 0.541], [1.013, 1.813, 2.153], [7.155, 0.091, 4.248], [9.461, 9.164, 8.176], [5.957, 2.979, 4.995], [8.401, 1.356, 8.186], [6.4, 8.035, 4.69]], "Ti": [[9.005, 7.279, 2.583], [2.86, 1.699, 9.796]], "Zr": [[8.445, 4.179, 6.905], [5.484, 2.069, 8.348], [5.066, 6.403, 8.248], [2.891, 1.727, 6.14], [5.372, 9.526, 9.735], [3.073, 3.842, 3.532], [10.039, 1.59, 5.05], [9.34, 0.393, 2.215], [7.923, 3.46, 10.575]]}}, "structure_relaxed_by_dft": {"cubic_cell_side_angstrom": 10.76, "positions_angstrom": {"Al": [[10.306, 8.775, 0.567], [10.7, 7.016, 6.829], [1.249, 7.945, 9.424], [10.37, 0.881, 10.113], [9.817, 3.958, 3.1], [7.712, 7.051, 7.232], [2.76, 6.371, 5.638], [4.107, 6.491, 2.66], [10.102, 5.382, 0.498], [3.753, 0.889, 2.664], [2.628, 5.178, 10.69], [0.698, 4.341, 5.925], [4.836, 4.108, 0.171], [3.529, 8.671, 3.947], [2.712, 8.332, 0.848], [0.08, 4.948, 8.912]], "O": [[9.444, 0.024, 8.343], [8.872, 1.966, 6.714], [3.625, 4.962, 1.6], [9.235, 4.954, 9.687], [4.56, 8.5, 7.896], [10.372, 7.013, 0.946], [2.278, 3.782, 5.453], [4.043, 9.227, 0.215], [1.012, 6.111, 5.771], [9.744, 5.75, 3.223], [9.725, 9.022, 2.335], [2.444, 1.362, 1.573], [1.233, 1.083, 9.499], [3.189, 5.785, 4.049], [6.889, 0.621, 8.164], [7.218, 3.906, 5.387], [2.021, 8.788, 8.097], [6.453, 4.996, 0.397], [5.074, 3.755, 3.85], [5.83, 2.842, 10.189], [2.399, 6.949, 10.497], [7.955, 8.521, 8.124], [6.916, 5.578, 7.89], [3.714, 5.886, 6.958], [7.176, 10.678, 2.596], [9.136, 6.171, 6.692], [0.643, 6.52, 8.398], [0.891, 4.755, 10.482], [6.397, 7.314, 6.141], [3.164, 3.301, 10.639], [7.745, 1.823, 1.086], [10.637, 1.692, 0.983], [2.943, 8.219, 5.624], [3.288, 2.406, 8.1], [6.464, 1.508, 4.511], [10.675, 4.031, 7.47], [6.599, 10.457, 0.138], [7.68, 7.62, 3.831], [3.27, 1.88, 4.072], [8.741, 0.026, 4.512], [1.268, 9.09, 0.25], [10.229, 8.675, 6.832], [9.141, 2.031, 9.522], [3.437, 10.606, 6.617], [4.217, 5.27, 9.692], [6.354, 9.63, 4.939], [4.969, 7.603, 3.991], [9.55, 10.389, 0.3], [0.991, 3.359, 2.752], [3.898, 10.184, 3.426], [9.176, 2.285, 3.272], [0.41, 0.739, 3.253], [4.39, 0.615, 9.397], [7.422, 3.047, 8.302], [9.217, 4.127, 1.34], [5.068, 2.615, 6.317], [6.075, 7.441, 9.894], [2.854, 7.81, 2.523], [7.884, 7.053, 1.12], [5.272, 7.003, 1.534], [0.965, 1.449, 6.018], [10.093, 3.752, 4.996], [5.127, 1.427, 1.746], [10.239, 8.529, 9.453]], "Si": [[3.218, 9.081, 7.095], [6.51, 0.778, 1.307], [6.442, 6.661, 0.544], [1.0, 1.811, 2.137], [7.134, 0.082, 4.249], [9.443, 9.155, 8.168], [5.947, 2.985, 4.971], [8.373, 1.366, 8.171], [6.385, 8.005, 4.695]], "Ti": [[9.004, 7.273, 2.589], [2.853, 1.693, 9.78]], "Zr": [[8.431, 4.168, 6.886], [5.468, 2.064, 8.317], [5.06, 6.386, 8.223], [2.881, 1.735, 6.135], [5.382, 9.51, 9.693], [3.06, 3.834, 3.513], [10.018, 1.576, 5.036], [9.311, 0.396, 2.201], [7.903, 3.457, 10.565]]}}, "run_times": ["melt and quench on the learned potential PET-MAD-S 1.6 (with VASP's single points, to correct its pressure), 6 runs (98 to 103 atoms): 6,361 to 7,024 s each on 4 vCPUs (AMD EPYC).", "r²SCAN+rVV10 relaxation in VASP, 6 runs (98 to 103 atoms): 267 to 3,038 s each on 16 vCPUs (AMD EPYC).", "r²SCAN response to a field in VASP, 4 runs (98 to 103 atoms): 828 to 1,948 s each on 16 vCPUs (AMD EPYC, Intel Xeon).", "r²SCAN+rVV10 force constants in VASP, 4 runs (98 to 103 atoms): 411 to 2,367 s each on 16 vCPUs (AMD EPYC).", "r²SCAN+rVV10 elastic constants in VASP, 6 runs (98 to 103 atoms): 766 to 1,443 s each on 16 vCPUs (AMD EPYC).", "HSE06 levels in VASP, 4 runs (98 to 103 atoms): 190 to 411 s each on 16 vCPUs (AMD EPYC).", "r²SCAN optical spectrum in VASP, 4 runs (98 to 103 atoms): 601 to 1,019 s each on 16 vCPUs (AMD EPYC)."]}